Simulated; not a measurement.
{"formula": "CsOCN", "space_group": "Ima2", "property": "band gap", "method": {"name": "HSE06, without phonons or spin–orbit coupling, but for the values that name the coupling", "program": "dft", "known_error": "In our tests on crystals other than halides to which it gave 4 to 6 eV, HSE06 missed 14 measured band gaps by 0.4 eV on average, nearly always too narrow, and 28 edges of absorption by as much, either way."}, "structure": {"cell": {"a": 8.002, "b": 6.498, "c": 6.57}, "sites": [["Cs", "4a", 0, 0, 0], ["C", "4b", 0.25, -0.001, 0.4986], ["O", "4b", 0.25, 0.6318, 0.1316], ["N", "4b", 0.25, 0.1258, 0.3683]], "relaxed_in": "r²SCAN", "starting_structure": "a calculated one from the Materials Project"}, "values": {"band_gap_eV": 5.99, "gap_type": "direct", "valence_top_at": "Γ", "conduction_bottom_at": "Γ", "least_direct_gap_eV": 5.99, "band_gap_with_spin_orbit_eV": 5.96}, "ground_state": {"method": "r²SCAN", "program": "dft", "energy_above_hull_meV_per_atom": 13, "band_gap_eV": 5.09, "magnetic_order": "none"}, "notes_on_the_results": {"notes": ["The gap with spin–orbit coupling is HSE06's, less the 0.03 eV that the coupling takes from the gap in r²SCAN on this structure.", "The remaining notes are on the crystal's structure and ground state.", "The crystal lies 13 meV per atom above another structure of this formula, one from our own calculations in space group R3c."]}, "run_times": {"this_property": ["HSE06 single point with band energies (8 atoms, 3×3×3 k-mesh, bands at 6 k-points): 13 s on 16 vCPUs (Intel Xeon).", "r²SCAN+SOC single point with band energies (8 atoms, 4×4×4 k-mesh, with a search for the band edges over many further k-points): 12 s on 16 vCPUs (AMD EPYC).", "Together these used 6.7 vCPU-minutes.", "Of these, the runs added for a study of the band edges with spin–orbit coupling (methods run: r²SCAN+SOC) used 3.2 vCPU-minutes.", "A calculation may also rest on runs that weren't added for it."]}}